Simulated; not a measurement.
{"material": "amorphous Ti₇₆Zn₁₇Ta₇ oxide", "family": "optical oxide films and glasses", "design": {"base": "Ti", "second": "Zn", "second_percent": 17, "third": "Ta", "third_percent": 7, "fourth": null, "fourth_percent": 0}, "nominal_atomic_percent": {"O": 65.1, "Ta": 2.44, "Ti": 26.53, "Zn": 5.93}, "method": "The learned potential PET-MAD-S 1.6 cooled 6 melts of about 98 atoms (starting temperature 2700 to 3200 K) at 60 to 71 K/ps, with its pressure corrected to DFT's, to 45% of their starting temperature, and then to 300 K in a few ps. r²SCAN+rVV10 then relaxed each glass's atoms and volume at 0 K. Springs kept the hot anions from pairing. So fast a quench leaves more disorder than a real glass has, and the composition may really crystallise or unmix. VASP then calculated the cells in r²SCAN+rVV10 at one k-point, without spin. A cell counts as relaxed if no force is over 0.15 eV/Å. A learned potential proposes how the ions follow a strain or a field, and directions in which it slides are pinned. That can leave one cell's modulus a fifth too high. The moduli are Voigt's averages, an upper bound. Neighbours are counted within 1.32 times the cation's usual distance to its three nearest anions, and their means are over the cations. The mean bond length averages each kind of bond's median. The formation energy is from the elements' crystals and molecules, whose runs had their own cutoff and k-meshes, with no correction. The electrons' responses are plain r²SCAN's. The spectrum is of independent electrons on a finer mesh, with the empty bands raised by HSE06's shift. Tauc's line is fitted where α is 30,000 to 200,000 per cm, and no gap is given where it ends well below the cells' lowest transitions. The index is at 633 nm, from ε∞ in a finite field, with that spectrum's dispersion.", "check_against_measurements": {"summary": "Against measurements on dense films and bulk glasses of oxides and oxynitrides, this method's mean error, and its root-mean-square error in a change, were: density 1% low and 5% (45 cases); Young's modulus 18% low and 21% (29 cases); index 1% high and 3% (34 cases); dielectric constant κ 3% low and 37% (76 cases); Tauc gap 13% low and 23% (31 cases, and 1 with no value). Over amorphous materials of all sorts, they were 1% high and 2% for 50 bond lengths, and 1% high and 13% for 53 coordination numbers. No formation energy or thermal conductivity was compared.", "properties": {"density": {"bar": "met", "least_change_taken_as_resolved": "12%"}, "Young's modulus": {"bar": "missed, with an error in a change of 21% (23% among films), against a bar of 11% and 64% for predicting no change", "least_change_taken_as_resolved": "26%"}, "refractive index": {"bar": "missed, with an error in a change of 4.1% among films, against a bar of 3.5% and 19% for predicting no change", "least_change_taken_as_resolved": "7%"}, "dielectric constant κ": {"bar": "missed, with an error in a change of 37% (45% among films), against a bar of 15% and 90% for predicting no change", "least_change_taken_as_resolved": "57%"}, "Tauc gap": {"bar": "missed, with an error in a change of 23%, against a bar of 9% and 39% for predicting no change", "least_change_taken_as_resolved": "26%"}, "mean bond length": {"bar": "missed, with an error in a change of 2.7% among films, against a bar of 2% and 22% for predicting no change", "least_change_taken_as_resolved": "4%"}, "mean coordination number": {"bar": "missed, with an error in a change of 13% (15% among films), against a bar of 10% and 69% for predicting no change", "least_change_taken_as_resolved": "17%"}}}, "density_g_per_cm3": {"mean": 4.59, "standard_error": 0.085, "cells": 6}, "youngs_modulus_gpa": {"mean": 117.321, "standard_error": 5.626, "cells": 6}, "refractive_index": {"mean": 2.368, "standard_error": 0.025, "cells": 4}, "static_dielectric_constant": {"mean": 31.343, "standard_error": 2.612, "cells": 4}, "tauc_gap_ev": {"mean": 4.039, "standard_error": 0.028, "cells": 4}, "mean_coordination": {"mean": 5.553, "standard_error": 0.089, "cells": 6}, "mean_bond_length_angstrom": {"mean": 1.956, "standard_error": 0.008, "cells": 6}, "formation_energy_ev_per_atom": {"mean": -3.081, "standard_error": 0.006, "cells": 6}, "reuss_lower_bound_on_youngs_modulus_gpa": 101.187, "neighbours": {"O": {"Ta": {"number": 0.229, "median_distance_angstrom": 2.006}, "Ti": {"number": 2.307, "median_distance_angstrom": 1.94}, "Zn": {"number": 0.443, "median_distance_angstrom": 2.012}}, "Ta": {"O": {"number": 6.286, "median_distance_angstrom": 2.006}}, "Ti": {"O": {"number": 5.643, "median_distance_angstrom": 1.94}}, "Zn": {"O": {"number": 4.857, "median_distance_angstrom": 2.012}}}, "spectrum": {"note": "Near and below the gap it includes the defect states that so fast a quench leaves.", "photon_energy_ev": [3.0, 3.5, 4.0, 4.5, 5.0, 5.5, 6.0, 6.5, 7.0], "epsilon_2": [0.0, 0.0, 0.037, 1.05, 4.073, 6.442, 6.974, 6.528, 5.936]}, "notes_on_the_results": {"remarks": ["HSE06's highest filled and lowest empty levels at Γ, which may be a defect's, lie 4.02, 4.00, 3.99, 4.11 eV apart in the cells. It puts the six levels on each side of the gap 1.21 eV further apart, on average, than r²SCAN does.", "Tauc's line is fitted to the cells' mean r²SCAN spectrum of independent electrons, raised by that much, where α is 30,000 to 200,000 cm⁻¹. α first reaches 10,000 cm⁻¹ at 4.15 eV and 100,000 cm⁻¹ at 4.60 eV.", "The cells' own indices are 2.367, 2.408, 2.297, 2.401, and those cells' mean density is 4.625 g/cm³."]}, "run_times": ["melt and quench on the learned potential PET-MAD-S 1.6 (with VASP's single points, to correct its pressure), 6 runs (97 to 100 atoms): 7,548 to 9,998 s each on 4 vCPUs (AMD EPYC).", "r²SCAN+rVV10 relaxation in VASP, 6 runs (97 to 100 atoms): 497 to 12,044 s each on 16 vCPUs (AMD EPYC, Intel Xeon).", "r²SCAN response to a field in VASP, 4 runs (97 to 100 atoms): 826 to 1,899 s each on 16 vCPUs (AMD EPYC, Intel Xeon).", "r²SCAN+rVV10 force constants in VASP, 4 runs (97 to 100 atoms): 1,111 to 2,341 s each on 16 vCPUs (AMD EPYC, Intel Xeon).", "r²SCAN+rVV10 elastic constants in VASP, 6 runs (97 to 100 atoms): 3,684 to 6,955 s each on 16 vCPUs (AMD EPYC, Intel Xeon).", "HSE06 levels in VASP, 4 runs (97 to 100 atoms): 186 to 311 s each on 16 vCPUs (AMD EPYC, Intel Xeon).", "r²SCAN optical spectrum in VASP, 4 runs (97 to 100 atoms): 542 to 952 s each on 16 vCPUs (AMD EPYC, Intel Xeon)."]}